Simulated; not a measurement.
{"formula": "BaN", "space_group": "P-1", "property": "electric field gradients and quadrupole couplings", "method": {"name": "r²SCAN+rVV10", "program": "dft", "known_error": "In our tests on 74 crystals, none a known magnet or with a U, 83 quadrupole couplings lay typically 10% from the measured ones, but small ones can be far off, and in four salts with nearly degenerate d orbitals Fe's Mössbauer splittings were mostly 1.6 to 3 times too large."}, "notes": ["The gradients are for atoms at rest. Vzz is the tensor's principal value of largest size. A coupling is the size of eQVzz/h, for the isotope's tabulated quadrupole moment Q (Stone, IAEA, INDC(NDS)-0833, 2021).", "The gradients are those of the magnetic state, whose order, uneven filling of the orbitals or slight distortion can give a site a gradient or an asymmetry that the structure's symmetry forbids. Where it makes a site's atoms differ, the largest is given. An NQR line leaves out the hyperfine field of that order, which would split it."], "caution": "Some of these results are doubtful; see the notes after them.", "values": {"sites": {"Ba": {"Vzz_1e21_V_per_m2": -11.8, "asymmetry": 0.43, "isotope": "137Ba", "quadrupole_coupling_size_MHz": 67.2, "highest_NQR_line_MHz": 34.6}, "N": {"Vzz_1e21_V_per_m2": -1.63, "asymmetry": 0.97, "Vzz_axis": "at 87° to its shortest bond (to N)", "isotope": "14N", "quadrupole_coupling_size_MHz": 0.804, "highest_NQR_line_MHz": 0.798}}}, "structure": {"cell": {"a": 4.021, "b": 4.387, "c": 7.609, "alpha": 79.62, "beta": 75.57, "gamma": 64.65}, "sites": [["Ba", "2i", 0.2146, 0.2503, 0.2951], ["N", "2i", 0.4473, 0.6484, 0.4548]], "relaxed_in": "r²SCAN+rVV10", "starting_structure": "a calculated one from the Alexandria database"}, "ground_state": {"method": "r²SCAN+rVV10", "program": "dft", "energy_above_hull_meV_per_atom": 49, "magnetic_order": "antiferromagnetic"}, "notes_on_the_results": {"notes": ["By Löwdin's projections, N's p orbital along the axis of Vzz holds 1.37 electrons, and the two across it 1.24 each on average. These counts move charge from anions to cations, so they compare only between sites with like neighbours, and to about 0.03 electron. In our tests an imbalance of under 0.2 electron followed the gradient poorly.", "At Ba, a coarser mesh of k-points may change the gradient by up to a quarter, or by 0.04 × 10²¹ V/m² where it is small.", "Where the asymmetry is near 1, Vzz's sign and axis say little.", "The remaining notes are on the crystal's structure and ground state.", "The crystal's relaxation began in space group C2/m with 4 atoms in the primitive cell, and didn't keep that symmetry.", "Another structure of this formula, one built by analogy with a form of SrN, in space group C2/m, lies 26 meV per atom below the crystal.", "Each spin is spread over several atoms or lies between them. The spin density's absolute value adds up to 0.32 μB per formula unit, and the moments within atomic spheres, without their signs, to 0.01. The state that counts as parallel spins has a net moment of 0.19 μB per formula unit, though part of that state's own spin density is opposed, so that its absolute value adds up to 0.42. DFT often gives a metal weak moments that the real one lacks, so this one's may not be real."]}, "run_times": {"this_property": ["r²SCAN+rVV10 single point with electric field gradients, 3 runs (8 atoms, spin-polarised): from 83 s to 3.8 min (both of those: 840 k-points) on 16 vCPUs (Intel Xeon), summing to 7.6 min.", "r²SCAN+rVV10 single point with electric field gradients (8 atoms, 1,710 k-points, spin-polarised): 6.5 min on 32 vCPUs (Intel Xeon).", "r²SCAN+rVV10 single point, 2 runs (8 atoms, 1,000 k-points, spin-polarised): 4.4 to 6.8 min each on 16 vCPUs (Intel Xeon).", "Together these used 8.4 vCPU-hours."]}}